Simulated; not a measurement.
{"formula": "U3ZrSb5", "space_group": "P6_3/mcm", "property": "electric field gradients and quadrupole couplings", "method": {"name": "r²SCAN+rVV10", "program": "dft", "known_error": "In our tests on 74 crystals, none a known magnet or with a U, 83 quadrupole couplings lay typically 10% from the measured ones, but small ones can be far off, and in four salts with nearly degenerate d orbitals Fe's Mössbauer splittings were mostly 1.6 to 3 times too large."}, "notes": ["The gradients are for atoms at rest. Vzz is the tensor's principal value of largest size. A coupling is the size of eQVzz/h, for the isotope's tabulated quadrupole moment Q (Stone, IAEA, INDC(NDS)-0833, 2021). A site's number counts its element's sites in the structure's order.", "Spin–orbit coupling is left out, which can move the gradients at and beside U and Sb. In our tests it moved some heavy elements' by next to nothing, and Bi's in Bi₂Se₃ by over half.", "The remaining notes are on the crystal's structure and ground state.", "A partly filled 5f shell has several states in r²SCAN, and a calculation can end in one that is up to 0.1 eV per atom above the lowest, with another gap and another ranking of the magnetic orders. In our tests, r²SCAN's volumes for metals with moments on uranium ran from 4% too small to 7% too large.", "DFT can miss strong correlation in the 5f bands of uranium, so the real states at the Fermi level may be quite different.", "r²SCAN+rVV10 can give a metal moments that are too large, or that the real one lacks, and can choose the wrong order."], "caution": "Some of these results are doubtful; see the notes after them.", "values": {"sites": {"U": {"Vzz_1e21_V_per_m2": null}, "Zr": {"Vzz_1e21_V_per_m2": -7.06, "asymmetry": 0.01, "isotope": "91Zr", "quadrupole_coupling_size_MHz": 30.0, "highest_NQR_line_MHz": 9.01}, "Sb1": {"Vzz_1e21_V_per_m2": 27.0, "asymmetry": 0.03, "Vzz_axis": "along c (towards a neighbouring Sb)", "isotope": "121Sb", "quadrupole_coupling_size_MHz": 354, "highest_NQR_line_MHz": 106}, "Sb2": {"Vzz_1e21_V_per_m2": -6.07, "asymmetry": 0.0, "Vzz_axis": "at right angles to c (towards a neighbouring U)", "isotope": "121Sb", "quadrupole_coupling_size_MHz": 79.7, "highest_NQR_line_MHz": 23.9}}}, "structure": {"cell": {"a": 9.331, "c": 6.21}, "sites": [["U", "6g", 0.3868, 0, 0.25], ["Zr", "2b", 0, 0, 0], ["Sb", "4d", "1/3", "2/3", 0], ["Sb", "6g", 0.7309, 0, 0.25]], "relaxed_in": "r²SCAN+rVV10", "starting_structure": "a calculated one from the Materials Project"}, "ground_state": {"method": "r²SCAN+rVV10", "program": "dft", "energy_above_hull_meV_per_atom": 0, "magnetic_order": "antiferromagnetic", "kind_of_order_is_decided_in_this_method": false}, "notes_on_the_results": {"notes": ["In 10²¹ V/m², Vzz comes out as −9.01 (asymmetry 0.26) at U. That isn't given as a value, since the f shell may be partly filled, and this calculation can't be relied on for which of its orbitals are filled.", "By Löwdin's projections, Sb1's p orbital along the axis of Vzz holds 0.97 electrons, and the two across it 1.20 each on average; Sb2's p orbital along the axis of Vzz holds 1.21 electrons, and the two across it 1.16 each on average. These counts move charge from anions to cations, so they compare only between sites with like neighbours, and to about 0.03 electron. In our tests such counts followed large changes of a gradient, but not always those of about 10%.", "At Zr, a coarser mesh of k-points may change the gradient by up to a quarter, or by 0.04 × 10²¹ V/m² where it is small.", "The gradients are those of the magnetic state, whose order, uneven filling of the orbitals or slight distortion can give a site a gradient or an asymmetry that the structure's symmetry forbids. Where it makes a site's atoms differ, the largest is given. Vzz runs from −6.07 to −4.92 at Sb2 and from −9.01 to −8.47 at U. An NQR line leaves out the hyperfine field of that order, which would split it.", "The remaining notes are on the crystal's structure and ground state.", "The ground state's moments on uranium are the spins alone, without the orbital moments that spin–orbit coupling brings. The real moments on uranium, and their order, may be quite different, and in many such metals they vanish.", "The magnetic order is undecided, since the lowest states are too close to rank with confidence.", "In its magnetic order, a distortion shifts atoms by up to 0.01 Å, which is averaged out in the structure that is given."]}, "run_times": {"this_property": ["r²SCAN+rVV10 single point with electric field gradients, 2 runs (36 atoms, spin-polarised): 17 min (60 k-points) and 30 min (126 k-points) on 16 vCPUs (AMD EPYC).", "r²SCAN+rVV10 single point (36 atoms, 144 k-points, spin-polarised): 37 min on 16 vCPUs (AMD EPYC).", "Together these used 22 vCPU-hours."]}}